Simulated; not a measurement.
{"formula": "NaZn2(SO3)2(OH)·H2O", "space_group": "P-1", "property": "refractive index and optical absorption", "method": {"name": "r²SCAN+rVV10 by independent particles, moved to HSE06's gap, without excitons, local fields, phonons or spin–orbit coupling", "program": "dft", "known_error": "In our tests on 54 crystals with direct gaps over 1.2 eV, it missed the refractive index measured below the gap by 3% on average, while Abbe numbers were about a quarter too high, and absorption near the edge was often only half the measured."}, "notes": ["Local fields would lower the index and the absorption most for light polarised perpendicular to its layers. In our tests on four layered semiconductors, that index less the one within the layers was 0.2 to 0.6 too high, so a large birefringence may be half the real one, and a small one many times too small or of the wrong sign.", "The onsets share the error of HSE06's gap. In our tests on 19 crystals other than halides to which it gave over 6 eV, HSE06 missed the measured gap, mostly an edge of absorption, by 0.65 eV on average, and was usually too narrow.", "Coordinates of k are in the reciprocal axes of the conventional cell.", "The remaining notes are on the crystal's structure and ground state.", "The gap in r²SCAN+rVV10 is typically 20 to 30% too narrow, by our tests."], "values": {"refractive_index_at_long_wavelengths": 1.69, "electronic_permittivity": 2.87, "refractive_index_at_589_nm": 1.71, "refractive_index_at_589_nm_by_polarisation": {"at 47° from b": 1.65, "at 42° from c": 1.74, "at 18° from a": 1.75}, "birefringence_at_long_wavelengths": 0.092, "birefringence_at_589_nm": 0.097, "abbe_number": 52, "onset_of_direct_absorption_at_1_per_μm_eV": 6.35, "onset_above_band_gap_eV": 0.13, "onset_of_direct_absorption_at_10_per_μm_eV": 6.62, "direct_absorption_at_589_nm_per_μm": 0, "efficiency_of_an_ideal_solar_cell_0.5_μm_thick_by_direct_absorption_percent": 0.0}, "structure": {"cell": {"a": 6.27, "b": 7.7, "c": 8.806, "alpha": 101.13, "beta": 109.45, "gamma": 111.83}, "sites": [["Na", "2i", 0.0752, 0.1803, 0.4154], ["Zn", "1a", 0, 0, 0], ["Zn", "1d", 0.5, 0, 0], ["Zn", "2i", 0.3171, 0.8287, 0.3053], ["H", "2i", 0.0476, 0.5517, 0.7649], ["H", "2i", 0.1147, 0.7159, 0.9928], ["H", "2i", 0.203, 0.4495, 0.2299], ["S", "2i", 0.2545, 0.2596, 0.8029], ["S", "2i", 0.432, 0.6923, 0.647], ["O", "2i", 0.0152, 0.8326, 0.3481], ["O", "2i", 0.0902, 0.5116, 0.203], ["O", "2i", 0.2137, 0.8565, 0.0695], ["O", "2i", 0.2304, 0.0819, 0.8696], ["O", "2i", 0.2923, 0.2587, 0.2364], ["O", "2i", 0.3148, 0.7393, 0.7667], ["O", "2i", 0.4148, 0.2602, 0.7065], ["O", "2i", 0.4709, 0.8584, 0.5692]], "relaxed_in": "r²SCAN+rVV10", "starting_structure": "a calculated one from the Materials Project"}, "ground_state": {"method": "r²SCAN+rVV10", "program": "dft", "energy_above_hull_meV_per_atom": 88, "magnetic_order": "none"}, "notes_on_the_results": {"notes": ["Every transition is moved up by 1.16 eV, which makes the least direct gap 6.24 eV, as in HSE06. The band gap in HSE06 is 6.22 eV, and without phonons nothing is absorbed between the two.", "The transition across r²SCAN+rVV10's least direct gap, at a point near k = (0.07, −0.4, 0.39), is weak: its Kane energy 2|p|²/m is 0.05 eV, as a mean over polarisations. The first transition at that point whose mean Kane energy is 1 eV or more lies 0.69 eV higher.", "Some polarisation reaches 1 per μm at 6.29 eV, and at 6.50 eV all of them do, a spread of 0.21 eV. The first polarisation lies at 51° from c and the last at 24° from c, 65° apart.", "Up to 13 eV, the mean ε₂, smoothed, has a peak of 2.9 at 8.1 eV."]}, "run_times": {"this_property": ["HSE06 single point with band energies (32 atoms, 3×3×3 k-mesh, bands at 11 k-points): 52 s on 16 vCPUs (AMD EPYC).", "r²SCAN+rVV10 single point with independent-particle optics, 2 runs (32 atoms, 60 k-points): 26 s (1 k-point for the optics, 55 empty bands) and 5.1 min (82 empty bands) on 16 vCPUs (AMD EPYC).", "Together these used 1.7 vCPU-hours."]}}